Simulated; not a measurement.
{"formula": "Rb4UPu3Se8", "space_group": "R-3m", "property": "a calculation that gave no result", "of": {"calculation": "relaxation and ground state"}, "method": {"name": "r²SCAN+rVV10", "program": "dft"}, "structure": {"left_out_as_possibly_compressed": true, "relaxed_in": null, "starting_structure": "a calculated one from the Alexandria database"}, "notes_on_the_results": {"notes": ["The electrons settled in another state when the bands were calculated."]}, "run_times": {"relaxation_and_ground_state": ["The learned potential PET-OMat, first guess at the structure, which DFT may not use (16 atoms): 7 s on 4 vCPUs (Intel Xeon).", "r²SCAN+rVV10 single point (16 atoms, 25 k-points, spin-polarised): 3.5 min on 4 vCPUs (Intel Xeon).", "r²SCAN+rVV10 single point, 7 runs (spin-polarised, light settings): from 74 s (16 atoms, 4×4×4 k-mesh) to 9.0 min (32 atoms, 32 k-points) on 16 vCPUs (Intel Xeon), summing to 25 min.", "r²SCAN+rVV10 single point, 6 runs (spin-polarised): from 13 min (16 atoms, 448 k-points) to 41 min (32 atoms, 32 k-points, light settings) on 32 vCPUs (Intel Xeon), summing to 2.7 h.", "r²SCAN+rVV10 relaxation, 4 runs (16 atoms, spin-polarised): from 5.2 min (50 k-points, 6 steps) to 15 min (8×8×8 k-mesh, 4 steps) on 16 vCPUs (Intel Xeon), summing to 37 min.", "r²SCAN+rVV10 single point, with its SCF unconverged, 4 runs (spin-polarised): from 11 min (16 atoms, 448 k-points) to 30 min (32 atoms, 256 k-points) on 16 vCPUs (Intel Xeon), summing to 73 min.", "r²SCAN+rVV10 single point with band energies, 2 runs (16 atoms, 8×8×8 k-mesh, bands at 49 k-points, spin-polarised): 4.5 to 8.3 min each on 32 vCPUs.", "r²SCAN+rVV10 single point with band energies, 3 runs (16 atoms, 8×8×8 k-mesh, bands at 49 k-points, spin-polarised): 6.5 to 7.5 min each on 16 vCPUs (Intel Xeon), summing to 21 min.", "Together these used 134 vCPU-hours."]}}